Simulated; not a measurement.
{"formula": "Sc4SbS3", "space_group": "P6_3/mmc", "property": "Bader charges", "method": {"name": "r²SCAN, with Bader's analysis of the density", "program": "our DFT code", "known_error": "In our tests on over 100 crystals, our DFT code's and VASP's mean charges of an element differed by 0.01 e in the median, and by about 0.3 e at most, in perchlorates, where our DFT code's match a calculation with all the electrons."}, "notes": ["Sites are numbered by element in the order of the structure's list, and are given only where an element's atoms differ by 0.05 e or more.", "A Bader charge is not an oxidation state: in a salt it's usually smaller, and in an alloy it also counts how the atoms share the space.", "Our own script averages the atoms' charges, and gives any maximum of the density on a bond between two like atoms of a non-metal or metalloid to those atoms.", "Electrons between the atoms, as in an electride, count as an atom's unless the density has a maximum there.", "The values leave out spin–orbit coupling."], "values": {"mean_charges_e": {"Sc": 1.6, "Sb": -1.49, "S": -1.63}, "charges_of_unlike_sites_e": {"Sc1": 1.56, "Sc2": 1.63}, "mean_basin_volumes_Å3": {"Sc": 11.1, "Sb": 34.1, "S": 25.4}}, "structure": {"cell": {"a": 3.768, "c": 25.195}, "sites": [["Sc", "4e", 0, 0, 0.1745], ["Sc", "4f", "1/3", "2/3", 0.0597], ["Sb", "2c", "1/3", "2/3", 0.25], ["S", "2a", 0, 0, 0], ["S", "4f", "1/3", "2/3", 0.6173]], "relaxed_in": "r²SCAN", "starting_structure": "a calculated one from the Alexandria database"}, "ground_state": {"method": "r²SCAN", "program": "our DFT code", "energy_above_hull_meV_per_atom": 33, "magnetic_order": "none"}, "run_times": {"this_property": ["Our DFT code, r²SCAN single point with Bader charges (16 atoms, 338 k-points): 31 s on 4 vCPUs (AMD EPYC)."]}}